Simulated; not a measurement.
{"formula": "Sc2MgAu4Al", "space_group": "R-3m", "property": "optical response and colour of a metal", "method": {"name": "r²SCAN", "program": "dft", "known_error": "In our tests on 21 metals, its reflectance near 633 nm missed the measured one by 4 percentage points in the median, but by 19 to 28 in copper, TiN and AuAl₂, and in an earlier test by 38 in VN."}, "notes": ["The spectrum is that of independent particles, without local fields or spin–orbit coupling. The free electrons' damping isn't calculated, but taken as 0.1 eV. The transitions between bands are smeared by 0.1 eV, and their lifetimes, which would smooth peaks and dips, are left out.", "A reflectance is a flat surface's at normal incidence, and the colour is that of its mirror reflection in daylight. They and ε are means over polarisations. The film is free-standing and has that mean ε, and the sunlight is AM1.5G. The sphere is far smaller than the wavelength, and a value for a range is a mean over photon energy. The dip is the lowest clear local minimum from 390 to 750 nm, and its place is only rough.", "r²SCAN puts the filled d bands of Au too high, so any transitions from them begin too low, in a true metal by some tenths of an eV.", "The lowest plasmon is taken as the first energy at which ε₁ rises through zero with an ε₂ under 2, or under 5 if that zero is sharp. The strongest peak of energy loss can lie far higher. Over 8 eV ε₁ often grazes zero, so the plasmon can be many eV wide, and another zero could have counted. Its energy hasn't been tested against measurement."], "values": {"unscreened_plasma_energy_of_free_electrons_eV": 5.02, "polarisation_of_plasmon_and_onset": "none, as they are those of the mean ε", "lowest_plasmon_eV": 11.66, "interband_onset_eV": null, "reflectance_percent": {"450 nm": 40, "550 nm": 51, "633 nm": 65, "650 nm": 68}, "permittivity_at_633_nm": {"ε1": -7.7, "ε2": 8.0}, "dip_in_reflectance": {"wavelength_nm": 480, "reflectance_percent": 37}, "interband_ε2": {"0.5 eV": 124, "0.75 eV": 59, "1 eV": 33, "1.25 eV": 20, "1.5 eV": 13, "2 eV": 7.7, "3 eV": 10, "5 eV": 7.4}, "plasmonic_quality_−ε1/ε2_at_633_nm": 0.96, "colour_CIELAB": {"L*": 77, "a*": 8, "b*": 14, "C*": 16}, "sunlight_absorbed_by_an_opaque_piece_percent": 32, "daylight_through_a_10_nm_film_percent": 46, "width_of_hyperbolic_range_eV": 0.0, "absorption_of_a_small_sphere_in_water_um2_per_um3": {"400 to 700 nm": 26, "700 to 1350 nm": 3.6}, "mean_interband_ε2_from_800_to_2500_nm": 41}, "structure": {"cell": {"a": 4.668, "c": 22.854}, "sites": [["Sc", "6c", 0, 0, 0.2497], ["Mg", "3a", 0, 0, 0], ["Au", "6c", 0, 0, 0.1254], ["Au", "6c", 0, 0, 0.3782], ["Al", "3b", 0, 0, 0.5]], "relaxed_in": "r²SCAN", "starting_structure": "a calculated one from the Alexandria database"}, "ground_state": {"method": "r²SCAN", "program": "dft", "energy_above_hull_meV_per_atom": 31, "magnetic_order": "none"}, "notes_on_the_results": {"notes": ["The free electrons' plasma energy is 5.02 eV (5.0 across c and 5.1 along c). The mean ε₁ first rises through zero at 2.54 eV, but with an ε₂ of 7.6 that is too damped to count as a plasmon. The lowest zero that is sharp, or has little loss, is the plasmon at 11.66 eV.", "Up to 8 eV, the mean ε₂ of the transitions between bands has a local peak of 11 at 3.1 eV. It is already over 1 at 0.3 eV, the lowest energy that is looked at, so no onset is given. A clear window, in which it stays under 1 just above the plasmon, is looked for only where the plasmon lies under 5 eV.", "Between 0.5 and 5 eV, a small sphere of it in water absorbs with its most prominent peak at 2.36 eV, where its cross-section for each volume is 34 μm² per μm³ and ε is −2.8 + 7.4i for the polarisation that absorbs most. By 5 eV that cross-section has risen further, to 62. The sphere's plasmon needs ε₁ near −3.5 and a small ε₂.", "From 4.16 eV to 4.32 eV, ε₁ is negative for one polarisation and positive for another, and that is the widest of several such stretches. But to count as hyperbolic it has to be larger in size than ε₂ in both, and no such range is 0.05 eV wide. Within that stretch it comes nearest at 4.22 eV, where ε is −0.36 + 7.4i across c and 0.33 + 7.3i along c."]}, "run_times": {"this_property": ["r²SCAN single point with independent-particle optics (8 atoms, 500 k-points, 110 bands, k·p interpolation between the k-points): 70 s on 4 vCPUs (AMD EPYC)."]}}